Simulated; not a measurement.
{"formula": "Zr2N", "space_group": "P4_2/mnm", "property": "Bader charges", "method": {"name": "r²SCAN, with Bader's analysis of the density", "program": "our DFT code", "known_error": "In our tests on over 100 crystals, our DFT code's and VASP's mean charges of an element differed by 0.01 e in the median, and by about 0.3 e at most, in perchlorates, where our DFT code's match a calculation with all the electrons."}, "notes": ["A Bader charge is not an oxidation state: in a salt it's usually smaller, and in an alloy it also counts how the atoms share the space.", "Our own script averages the atoms' charges, and gives any maximum of the density on a bond between two like atoms of a non-metal or metalloid to those atoms.", "Electrons between the atoms, as in an electride, count as an atom's unless the density has a maximum there."], "structure": {"cell": {"a": 5.414, "c": 3.303}, "sites": [["Zr", "4f", 0.2967, 0.2967, 0], ["N", "2a", 0, 0, 0]], "relaxed_in": "r²SCAN", "starting_structure": "a calculated one from the Materials Project"}, "values": {"mean_charges_e": {"Zr": 1.0, "N": -2.0}, "mean_basin_volumes_Å3": {"Zr": 17.9, "N": 12.5}}, "ground_state": {"method": "r²SCAN", "program": "our DFT code", "energy_above_hull_meV_per_atom": 0, "magnetic_order": "none"}, "run_times": {"this_property": ["Our DFT code, r²SCAN single point with Bader charges (6 atoms, 882 k-points): 12 s on 4 vCPUs (AMD EPYC)."]}}